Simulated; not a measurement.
{"formula": "Ag2Cr3TaS8", "space_group": "Pmna", "property": "effective masses", "method": {"name": "r²SCAN without spin–orbit coupling or phonons, as the bare bands' conductivity masses, averaged over each edge's carriers at 300 K", "program": "The DFT code and BoltzTraP2 26.3.1", "known_error": "We have no test on magnets, whose masses depend strongly on the functional."}, "notes": ["A carrier's mass is the harmonic mean over directions.", "The distance to the next band is the least at one k-point, among the states within 0.1 eV of the edge.", "The moments are held in their order, which a real crystal may have lost at 300 K. Another order, even of nearly the same energy, can halve or double a heavy mass.", "The remaining notes are on the crystal's structure and ground state.", "r²SCAN can choose the wrong magnetic order, or give one to a crystal that really has none."], "caution": "Some of these results are doubtful; see the notes after them.", "values": {"electron_mass_mₑ": 0.71, "electron_masses_by_direction_mₑ": {"along b": 0.47, "along a": 0.64, "along c": 1.9}, "electron_density_of_states_mass_mₑ": 0.7, "effective_density_of_conduction_states_at_300_K_per_cm3": 1.5e+19, "distance_to_the_next_conduction_band_of_its_spin_eV": 0.04, "hole_mass_mₑ": 0.65, "hole_masses_by_direction_mₑ": {"along b": 0.32, "along c": 0.94, "along a": 2.3}, "hole_density_of_states_mass_mₑ": 0.9, "effective_density_of_valence_states_at_300_K_per_cm3": 2.2e+19, "distance_to_the_next_valence_band_of_its_spin_eV": 0.04}, "structure": {"cell": {"a": 7.306, "b": 7.204, "c": 10.264}, "sites": [["Ag", "4h", 0, 0.2321, 0.3731], ["Cr", "2a", 0, 0, 0], ["Cr", "4g", 0.25, 0.7438, 0.25], ["Ta", "2d", 0, 0.5, 0], ["S", "4h", 0, 0.0397, 0.7662], ["S", "4h", 0, 0.4835, 0.7617], ["S", "8i", 0.2269, 0.2489, 0.9873]], "relaxed_in": "r²SCAN", "starting_structure": "a calculated one from the Alexandria database"}, "ground_state": {"method": "r²SCAN", "program": "dft", "energy_above_hull_meV_per_atom": 0, "magnetic_order": "antiferromagnetic"}, "notes_on_the_results": {"notes": ["The gap of these bands, 0.48 eV, is well under HSE06's, 0.94, but HSE06 can overstate the gaps of such compounds, so either may be the nearer.", "The real crystal may be a metal, without these band edges.", "The magnetic cell is twice as large as the crystal's primitive cell. That folds the bands, so the next band can be the same one, brought from another wavevector.", "The remaining notes are on the crystal's structure and ground state.", "Without a U, the gap in r²SCAN of a compound with moments on an open d shell can be several times too narrow."]}, "run_times": {"this_property": ["r²SCAN single point with band energies, 9 runs (56 atoms, 36 k-points, spin-polarised): from 67 s (bands at 16 k-points) to 9.6 min (bands at 160 k-points) on 16 vCPUs, summing to 46 min.", "BoltzTraP2, band interpolation and Boltzmann transport (56 atoms, 24 bands, 493 irreducible k-points): 7 s on 4 vCPUs (AMD EPYC).", "Together these used 12 vCPU-hours."]}}